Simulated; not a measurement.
{"formula": "C6H6O4", "space_group": "P2_1/m", "property": "surface energy and band edges", "of": {"face": "(1 0 -1)", "termination": "O (out of CO2), with O at 0.35 Å, H at 0.63 Å, CO (out of CO2) at 1.14 Å and C2H at 1.72 Å beneath it as cut"}, "method": {"name": "r²SCAN+rVV10 on a slab, with HSE06 for the band edges that are marked so", "program": "dft", "known_error": "In our tests on ten faces, ionisation energies were on average 0.4 eV off in HSE06 and 0.8 in r²SCAN, and up to 1.1 and 1.7 too low (MgO), and seven faces' affinities 0.3 and 0.4 eV off on average, and up to 0.9 and 1.2; the surface energy is untested."}, "notes": ["Layers, chains or molecules can stay where the learned potential left them, with forces under the limit, so the outer atoms' moves are unsure.", "The cut isn't flat, but goes round some atoms.", "The cut breaks no bond between nearest neighbours.", "The slab is bare and stoichiometric. A learned potential (PET-OMat) chose its cut and starting positions, from which r²SCAN+rVV10 relaxed it, with its middle held. A reconstruction may have been missed.", "The remaining notes are on the crystal's structure and ground state.", "In a crystal of molecules, the gap in r²SCAN+rVV10 was typically 35 to 45% narrower than by G₀W₀ in our tests."], "caution": "Some of these results are doubtful; see the notes after them.", "structure": {"cell": {"a": 6.326, "b": 5.975, "c": 7.511, "beta": 91.73}, "sites": [["C", "2e", 0.0693, 0.25, 0.1972], ["C", "2e", 0.6952, 0.25, 0.4648], ["C", "2e", 0.7681, 0.25, 0.009], ["C", "2e", 0.835, 0.25, 0.1996], ["C", "4f", 0.2646, 0.5696, 0.6762], ["H", "2e", 0.5394, 0.25, 0.5219], ["H", "2e", 0.815, 0.25, 0.5721], ["H", "4f", 0.1588, 0.0673, 0.6392], ["H", "4f", 0.4088, 0.5055, 0.7406], ["O", "2e", 0.1346, 0.25, 0.023], ["O", "2e", 0.2019, 0.25, 0.3143], ["O", "2e", 0.5982, 0.25, 0.9356], ["O", "2e", 0.9455, 0.25, 0.9046]], "relaxed_in": "r²SCAN+rVV10", "starting_structure": "a measured one from the Crystallography Open Database", "slab": {"atoms": 160, "thickness_A": 24.5, "surface_cell": {"a": 5.97, "b": 9.67, "gamma": 90.0}}}, "values": {"surface_energy_J_per_m2": null, "ionisation_energy_eV": 7.64, "electron_affinity_eV": 3.3, "ionisation_energy_hse06_eV": 8.48, "electron_affinity_hse06_eV": 2.74, "gap_at_face_eV": 4.33, "tensile_surface_stress_averaged_over_directions_N_per_m": 0.0, "outer_atoms_move_out_from_slab_middle_A": {"O": -0.04}}, "ground_state": {"method": "r²SCAN+rVV10", "program": "dft", "energy_above_hull_meV_per_atom": 415, "magnetic_order": "none"}, "notes_on_the_results": {"notes": ["Relaxed in a learned potential, the crystal would itself distort in this face's cell. That may have lowered the surface energy by up to 0.02 J/m², so it isn't given as a value. The slab's free planes may have distorted too, so its other values are less sure.", "Relaxing moves H atoms by up to 1.3 Å, so the values are of a face that has rearranged, and may no longer end as it was cut.", "The remaining notes are on the crystal's structure and ground state.", "Its volume ends 6% smaller than in the measured structure from which it began. The calculation leaves out thermal and zero-point expansion.", "Another structure of this formula, a measured one (COD 1515926) in space group P2_1, made of separate C₆H₆O₄ molecules whose atoms are bonded differently, lies 147 meV per atom below the crystal."]}, "run_times": {"this_property": ["The learned potential PET-OMat, first guess at the structure, which DFT may not use (32 atoms): 16 s on 4 vCPUs (AMD EPYC).", "The learned potential PET-OMat, screening and relaxations of candidate slabs, 4 runs (at most 128 atoms): from 6.5 min (1 face) to 26 min (13 faces) on 16 vCPUs, summing to 53 min.", "r²SCAN+rVV10 relaxation in a fixed cell, 6 runs (cell with vacuum): from 2.5 min (64 atoms, 9 k-points, 4 steps) to 18 min (160 atoms, 6 k-points, 12 steps) on 16 vCPUs (AMD EPYC), summing to 61 min.", "r²SCAN+rVV10 single point, 12 runs: from 10 s (32 atoms, 64 k-points) to 5.2 min (192 atoms, 8 k-points, cell with vacuum) on 16 vCPUs, summing to 13 min.", "r²SCAN+rVV10 single point with band energies, 4 runs: from 12 s (32 atoms, 36 k-points, bands at 1 k-point) to 10 min (192 atoms, 8 k-points, bands at 18 k-points, cell with vacuum) on 16 vCPUs, summing to 15 min.", "r²SCAN+rVV10 single point with band energies (32 atoms, 24 k-points, bands at 1 k-point): 25 s on 4 vCPUs (Intel Xeon).", "HSE06 single point with band energies (32 atoms, 24 k-points, bands at 2 k-points): 70 s on 16 vCPUs (Intel Xeon).", "HSE06 single point, 3 runs (cell with vacuum): from 4.0 min (64 atoms, 6 k-points) to 48 min (128 atoms, 3 k-points) on 16 vCPUs (AMD EPYC), summing to 76 min.", "Together these used 59 vCPU-hours.", "These runs were for 3 cuts of its faces together."]}}